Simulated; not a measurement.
{"title": "the first reaction of H₂O₂ near the Si–Si back bond of (*Si)₃SiH, on Si(111), with one H on each top Si atom", "sort": "an etchant's first reaction at a bond", "process": "chemical etching, by neutral molecules or atoms in a vacuum, with no ions, light or solvent", "equation": "the surface + H₂O₂(g) → H₂O (near the surface, with no covalent bond to it) + O (on its neighbour Si45 and the site's own Si46), with the surface's Si45–Si46 (the named bond) parted", "notation": "A star marks an atom that is bound to the rest of the solid, a dot a dangling bond, and (g) one molecule or atom in the gas.", "surface": "Si(111), with one H on each top Si atom.", "molecules": ["H₂O₂, hydrogen peroxide"], "method": {"slab": "The slab was cut from the bulk crystal, with 3 bilayers and an H-capped back. The lowest bilayer and its H are held. For this record DFT relaxed all but the 27 held atoms of the slab's 72 (Si₅₄H₁₈), in a periodic cell of 11.53 by 11.53 Å at 120° (1.15 nm²) that is 25 Å high.", "dft": "Plane-wave PAW DFT, with a cutoff of 540 eV (around which the plane waves fade out), a 2×2 mesh of k-points shifted from Γ by 0.5 and 0.5 of a step, Gaussian smearing of 0.01 eV and a dipole correction. Each gas is one molecule in a box, at the same cutoff. Structures were converged on r²SCAN+rVV10's own forces, to 0.03 eV/Å unless a doubt says otherwise, by our optimiser, in which a learned potential only chooses the next point. Each energy is then a single point with a search for lower electronic states, magnetic ones included. The values in HSE06-D3(BJ), rev-vdW-DF2 and RPBE are such single points on r²SCAN+rVV10's structures, and not those methods' own minima or saddles. RPBE has no dispersion term, so can put a state that dispersion binds, as it does a large adsorbed molecule, far too high. The values on a finer k-mesh are single points on the same structures.", "search": "Paths were searched with the potential PET-MAD (PET-MAD-S 1.6, learned from r²SCAN without spin), with D3(BJ) added. From 7 choices of reacting atoms it relaxed 149 poses with the bonds half made, tried to climb from 22 of them to saddles, and drove the bonds from 10 other starts, and found 20 paths, repeats included. The choices were of these sorts: end on; side on. 6 of the lowest paths were then tried in DFT. The record gives one that runs downhill from the gas if there is one, and otherwise the lowest, preferring those without side reactions. Each saddle has a negative curvature in DFT, and was followed down on both sides. A lower path, or another reaction altogether, may exist. Any barrier between the gas and the path's start wasn't searched for in DFT. Beside those counts, a second search from 40 new starts, with another learned potential, offered DFT no further path. Paths that begin after some other reaction were refused.", "clusters": "A value “on a cluster” is the slab's in HSE06-D3(BJ), plus the named method's less HSE06-D3(BJ)'s on H18O2Si7, which is cut from each structure around the reacting atoms, with H on its 13 cut bonds. A gas is its own cluster. Those runs are the DFT code's, all-electron and scalar-relativistic, with the functionals in x2c-TZVPPall with added diffuse functions, and with no counterpoise correction. CCSD(T) is on restricted Hartree–Fock orbitals, with a frozen core and frozen natural orbitals, in x2c-TZVPPall, and MP2 adds the step to x2c-QZVPPall with diffuse functions, without extrapolating. Whatever the cluster leaves out, such as most of a molecule's binding by dispersion, stays the hybrid's. As a test of the cut, the change from r²SCAN+rVV10 to HSE06-D3(BJ) in the reaction energy differs by 0.00 eV between cluster and slab, or 0% of that value.", "zero_point_terms": "They are harmonic, from the vibrations of 9 atoms at and around the reacting bonds, with all the others held.", "warnings": "The optimiser's points go through the program's interface for dynamics, which can warn of a trajectory's energy whenever the search jumps to an unrelated structure. A real change of electronic state at a given structure shows against its single point, and is then listed as a doubt."}, "known_errors": ["Where 17 saddles from the same search were set against experiments, mostly for small molecules on silicon and metals, r²SCAN+rVV10's energy from the gas was off by 0.38 eV on average (70% of their mean size), and too low in 16. Against seven measured activation energies of eliminations from silanes, halodisilanes and germanes in the gas, r²SCAN+rVV10 with zero-point terms was off by 0.18 eV on average (8%), and missed our mark on the changes between like reactions (0.28 eV off, or about 100% of their mean size). On those molecules ωB97M-V (7%) and CCSD(T) (5%) met our marks. The highest step of one atom's removal didn't predict the measured activation energies of eight whole etches of Si and SiO₂, and missed our mark. Three of those, all by halogens or their atoms, had a stage for which no path to a stable product was found, and the other five were off by 0.8 eV on average (about 80%).", "In a random 44 steps with a whole barrier, a harder search from another seed moved that by a mean 0.04 eV (3%), and lowered no highest saddle by over 0.05 eV, but in two it found only a barrier 0.3 or 0.5 eV (5 or 48%) higher. Of eight with a partial or stray path, it lowered one by 1.05 eV (75% of those barriers' mean). Of 11 with no barrier, it gave a saddle in one. ", "Energies are electronic ones, extrapolated to no smearing, with no zero-point, thermal or entropy terms and no spin–orbit coupling. They hold for this slab and coverage, and the slab's size wasn't varied for this case.", "Only this bond was searched, so the etchant may react more easily at another. "], "doubts": ["Some of these results are doubtful; see the notes after them."], "reacting_bonds": {"mechanism_searched": "A search for the cleavage of just this bond found no path from the whole etchant and surface. So this one asked only for one O–O bond's parting beside it, and the equation tells what followed.", "how_the_search_began": "end on", "bonds_to_break": ["O73–O74"], "pairs_that_the_search_drew_together": ["Si46–O73"]}, "outcome": "One saddle was found on the path.", "values": [{"quantity": "barrier", "definition": "The energy of the saddle less that of the path's start.", "eV": {"r²SCAN+rVV10": 0.98, "CCSD(T) on a cluster": null, "HSE06-D3(BJ)": 1.37, "rev-vdW-DF2": 0.8, "RPBE": 1.01, "ωB97M-V on a cluster": null, "r²SCAN+rVV10 on a finer k-mesh": 0.97}, "agreement": "The slab's 3 methods with dispersion span 0.57 eV, or 58% of r²SCAN+rVV10's value.", "zero_point_term_to_add_eV": {"r²SCAN+rVV10": -0.05}}, {"quantity": "saddle's energy from the gas", "definition": "The energy of the saddle less that of the reactants apart. It's negative where the saddle lies below the gas's level.", "eV": {"r²SCAN+rVV10": 0.77, "CCSD(T) on a cluster": null, "HSE06-D3(BJ)": 1.2, "rev-vdW-DF2": 0.63, "RPBE": 1.16, "ωB97M-V on a cluster": null, "r²SCAN+rVV10 on a finer k-mesh": 0.77}, "agreement": "The slab's 3 methods with dispersion agree on the sign, and span 0.57 eV, or 74% of r²SCAN+rVV10's value. RPBE, without dispersion, has the same sign as r²SCAN+rVV10.", "zero_point_term_to_add_eV": {"r²SCAN+rVV10": -0.02}}, {"quantity": "reverse barrier", "definition": "The energy of the saddle less that of the path's end.", "eV": {"r²SCAN+rVV10": 5.34, "CCSD(T) on a cluster": null, "HSE06-D3(BJ)": 5.62, "rev-vdW-DF2": 4.91, "RPBE": 4.81, "ωB97M-V on a cluster": null, "r²SCAN+rVV10 on a finer k-mesh": 5.34}, "agreement": "The slab's 3 methods with dispersion span 0.71 eV, or 13% of r²SCAN+rVV10's value.", "zero_point_term_to_add_eV": {"r²SCAN+rVV10": -0.06}}, {"quantity": "largest rise", "definition": "Each method's own largest rise from one state to a later one, between the reactants and the products, among the states that it calculated. In r²SCAN+rVV10 it's from the path's start to the saddle.", "eV": {"r²SCAN+rVV10": 0.98, "CCSD(T) on a cluster": null, "HSE06-D3(BJ)": 1.37, "rev-vdW-DF2": 0.8, "RPBE": 1.16, "ωB97M-V on a cluster": null, "r²SCAN+rVV10 on a finer k-mesh": 0.97}, "agreement": "The slab's 3 methods with dispersion span 0.57 eV, or 58% of r²SCAN+rVV10's value.", "zero_point_term_to_add_eV": {"r²SCAN+rVV10": -0.05}}, {"quantity": "adsorption energy", "definition": "The energy of the path's start less that of the reactants apart. It's negative where the gas binds, before it reacts. Only places near the reacting sites were searched.", "eV": {"r²SCAN+rVV10": -0.2, "CCSD(T) on a cluster": -0.18, "HSE06-D3(BJ)": -0.16, "rev-vdW-DF2": -0.17, "RPBE": 0.16, "ωB97M-V on a cluster": -0.18, "r²SCAN+rVV10 on a finer k-mesh": -0.2}, "agreement": "The slab's 3 methods with dispersion agree on the sign, and span 0.04 eV, or 20% of r²SCAN+rVV10's value. RPBE, without dispersion, has the opposite sign to r²SCAN+rVV10.", "zero_point_term_to_add_eV": {"r²SCAN+rVV10": 0.03}}, {"quantity": "reaction energy", "definition": "The energy of the path's end less that of the reactants apart. It's negative where the step releases energy. The product is the minimum in which this path ends, and may not be the lowest.", "eV": {"r²SCAN+rVV10": -4.57, "CCSD(T) on a cluster": -4.67, "HSE06-D3(BJ)": -4.41, "rev-vdW-DF2": -4.28, "RPBE": -3.65, "ωB97M-V on a cluster": -4.7, "r²SCAN+rVV10 on a finer k-mesh": -4.57}, "agreement": "The slab's 3 methods with dispersion agree on the sign, and span 0.29 eV, or 6% of r²SCAN+rVV10's value. RPBE, without dispersion, has the same sign as r²SCAN+rVV10.", "zero_point_term_to_add_eV": {"r²SCAN+rVV10": 0.04}}], "rate_constants": {"about": "log₁₀ of rates in s⁻¹ over one saddle at one site, by harmonic transition-state theory. Each takes its method's energies, and r²SCAN+rVV10's quantum vibrations of the atoms that the zero-point terms cover, with those under 50 cm⁻¹ raised to that. The spread is that of the methods with dispersion. It isn't the whole error, since tunnelling, other paths, anharmonic motion and the other atoms' entropy are left out. None is given where a barrier is too low for the theory, or from a molecule that the method binds by under 3kT. They haven't been checked against measurements, and aren't rates of growth or etching.", "tables": [{"of": "From the gas over the saddle. It's for a free site and an ideal gas at 1 Torr, and holds while adsorbed molecules mostly desorb again. None is given where they would mostly fill the site.", "rates": [{"celsius": 25, "log10_per_second": {"r²SCAN+rVV10": -10.9, "HSE06-D3(BJ)": -18.2, "rev-vdW-DF2": -8.5, "RPBE": -17.5}, "spread_in_decades": 9.7}, {"celsius": 250, "log10_per_second": {"r²SCAN+rVV10": -5.2, "HSE06-D3(BJ)": -9.3, "rev-vdW-DF2": -3.8, "RPBE": -8.9}, "spread_in_decades": 5.5}, {"celsius": 600, "log10_per_second": {"r²SCAN+rVV10": -1.9, "HSE06-D3(BJ)": -4.4, "rev-vdW-DF2": -1.1, "RPBE": -4.1}, "spread_in_decades": 3.3}]}, {"of": "From the path's start over the saddle. The molecule can desorb instead, so this doesn't rank gases by how readily they react.", "rates": [{"celsius": 25, "log10_per_second": {"r²SCAN+rVV10": -3.8, "HSE06-D3(BJ)": -10.5, "rev-vdW-DF2": -0.9, "RPBE": null}, "spread_in_decades": 9.6}, {"celsius": 250, "log10_per_second": {"r²SCAN+rVV10": 2.9, "HSE06-D3(BJ)": null, "rev-vdW-DF2": 4.6, "RPBE": null}}]}, {"of": "Backwards from the path's end over the saddle.", "rates": [{"celsius": 25, "log10_per_second": {"r²SCAN+rVV10": -77.1, "HSE06-D3(BJ)": -81.8, "rev-vdW-DF2": -69.8, "RPBE": -68.2}, "spread_in_decades": 12.0}, {"celsius": 250, "log10_per_second": {"r²SCAN+rVV10": -38.6, "HSE06-D3(BJ)": -41.3, "rev-vdW-DF2": -34.5, "RPBE": -33.6}, "spread_in_decades": 6.8}, {"celsius": 600, "log10_per_second": {"r²SCAN+rVV10": -18.2, "HSE06-D3(BJ)": -19.8, "rev-vdW-DF2": -15.7, "RPBE": -15.1}, "spread_in_decades": 4.1}]}]}, "notes": ["CCSD(T) on a cluster gave no energy for the saddle. A closed shell or a doublet on the cluster can't stand for the slab's spin.", "ωB97M-V on a cluster gave no energy for the saddle. A closed shell or a doublet on the cluster can't stand for the slab's spin."], "states": {"about": "All of these are r²SCAN+rVV10's, unless a key names another method. An atom's number is its place in the cell, and a bonded neighbour is any atom within about 1.3 times the sum of the covalent radii, which at a saddle can be a mere contact. Energies count from the surface before the step, with any arriving gas far away. An imaginary wavenumber is from DFT's curvature along a direction that the optimiser's model gave, so its size is a lower limit. Stiff vibrations are the harmonic ones above 1300 cm⁻¹, of the atoms around the reacting bonds alone. Bader's charges are left out where their basins were doubtful, and on a slab with covalent bonds between like atoms, where their signs can mislead. Löwdin's are on another scale, and are too positive by the electrons that their orbitals miss, as their mean shows. A slab's gap and edges are those of the whole thin slab at its k-points, surface states and underside included, so they aren't the material's own. Those points omit Γ, so they can overstate even the slab's gap, and serve only to compare states. Where a molecule has no bound empty level, its LUMO is a state of its box. The dipole is the whole cell's, and is positive where its positive end is on top.", "in_order": [{"state": "the surface before the step", "is": "a minimum", "stiff_vibrations_per_cm": [2149], "bonded_neighbours_Å": {"Si46": "H64 1.49, Si45 2.34, Si37 2.35, Si43 2.35"}, "loewdin_charges_e": {"Si46": 0.15, "mean of all atoms": 0.04}, "gap_eV": {"r²SCAN+rVV10": 1.42, "HSE06-D3(BJ)": 1.85}, "band_edges_from_the_vacuum_eV": {"r²SCAN+rVV10": {"highest_filled": -5.04, "lowest_empty": -3.62}, "HSE06-D3(BJ)": {"highest_filled": -5.27, "lowest_empty": -3.42}}, "dipole_e_Å": 0.0}, {"state": "the arriving gas", "is": "a molecule of H₂O₂", "lengths_Å": {"O73–O74": 1.45}, "stiff_vibrations_per_cm": [1335, 1441, 3755, 3759], "bonded_neighbours_Å": {"O73": "H75 0.97, O74 1.45", "O74": "H76 0.97, O73 1.45"}, "loewdin_charges_e": {"O73": -0.36, "O74": -0.36, "mean of all atoms": 0.04}, "homo_lumo_gap_eV": {"r²SCAN+rVV10": 5.96, "HSE06-D3(BJ)": 7.36}}, {"state": "the path's start", "is": "a minimum", "energy_eV": -0.2, "lengths_Å": {"O73–O74": 1.45, "Si46–O73": 3.42}, "stiff_vibrations_per_cm": [1345, 1413, 2192, 3658, 3731], "bonded_neighbours_Å": {"Si46": "H64 1.49, Si37 2.34, Si45 2.35, Si43 2.35", "O73": "H75 0.97, O74 1.45", "O74": "H76 0.97, O73 1.45"}, "loewdin_charges_e": {"Si46": 0.16, "O73": -0.36, "O74": -0.34, "mean of all atoms": 0.04}, "gap_eV": {"r²SCAN+rVV10": 1.42, "HSE06-D3(BJ)": 1.85}, "dipole_e_Å": -0.03}, {"state": "the saddle", "is": "a saddle", "energy_eV": 0.77, "lengths_Å": {"O73–O74": 1.71, "Si46–O73": 1.94}, "imaginary_wavenumber_per_cm": 402, "stiff_vibrations_per_cm": [2078, 3700, 3716], "bonded_neighbours_Å": {"Si46": "H64 1.50, O73 1.94, Si43 2.35, Si37 2.39, Si45 2.53", "O73": "H75 0.97, Si46 1.94", "O74": "H76 0.97"}, "loewdin_charges_e": {"Si46": 0.39, "O73": -0.42, "O74": -0.46, "mean of all atoms": 0.04}, "gap_eV": {"r²SCAN+rVV10": 0.6, "HSE06-D3(BJ)": 1.0}, "dipole_e_Å": -0.13}, {"state": "the path's end", "is": "a minimum", "energy_eV": -4.57, "lengths_Å": {"O73–O74": 2.93, "Si46–O73": 1.64}, "stiff_vibrations_per_cm": [1639, 2184, 3742, 3876], "bonded_neighbours_Å": {"Si46": "H64 1.49, O73 1.64, Si37 2.32, Si43 2.32", "O73": "Si46 1.64, Si45 1.66", "O74": "H76 0.96, H75 0.96"}, "loewdin_charges_e": {"Si46": 0.71, "O73": -0.79, "O74": -0.73, "mean of all atoms": 0.04}, "gap_eV": {"r²SCAN+rVV10": 1.53, "HSE06-D3(BJ)": 1.95}, "dipole_e_Å": -0.11, "other_bonds_since_the_reactants": "Si45–O73 and O74–H75 formed, and Si45–Si46 and O73–H75 parted"}]}, "structures": {"about": "Positions in Å of the reacting groups and the atoms that hold them, with the vacuum along +z. The minima and saddles are r²SCAN+rVV10's. The slab is periodic in its plane, so two bonded atoms may be printed a cell apart.", "the path's start": "Si37 5.77 5.55 13.75; Si43 1.93 5.54 13.79; Si45 3.85 2.22 13.79; Si46 3.87 4.44 14.55; H64 3.94 4.49 16.03; O73 2.01 3.24 17.15; O74 1.92 4.50 17.84; H75 1.40 2.69 17.67; H76 1.34 4.99 17.24", "the saddle": "Si37 5.72 5.48 13.70; Si43 1.92 5.56 13.80; Si45 3.82 2.23 13.84; Si46 3.80 4.57 14.80; H64 4.20 5.33 16.03; O73 2.86 3.41 16.03; O74 2.20 3.92 17.53; H75 3.47 2.81 16.49; H76 1.29 3.97 17.18", "the path's end": "Si37 5.80 5.59 13.72; Si43 1.89 5.58 13.74; Si45 3.85 2.01 13.90; Si46 3.85 4.90 14.78; H64 3.87 5.51 16.14; O73 3.85 3.28 14.98; O74 2.29 3.44 17.45; H75 2.91 3.08 16.80; H76 1.94 2.67 17.91"}, "notes_on_the_results": {"doubts": ["By the path's end, Si45–Si46 and O73–H75 parted too. The search didn't ask for that, and the energies include it.", "The single point of the saddle has a force of 0.15 eV/Å, where the run that made its structure had 0.03."]}, "run_times": ["search for the step's paths with the learned potential PET-MAD and D3(BJ), 2 runs (76 atoms): 2,395 to 4,337 s each on 16 vCPUs (AMD EPYC).", "starts for a second search with the learned potential PET-MAD and D3(BJ), 2 runs (76 atoms): 165 to 280 s each on 8 vCPUs (AMD EPYC).", "searches for saddles and their ends with a learned potential, and not DFT, 2 runs (76 atoms): 181 to 332 s each on one shared H100.", "r²SCAN+rVV10 relaxation, with the learned potential PET-MAD choosing the steps, 10 runs (72 to 76 atoms): 26 to 88 s each on 16 vCPUs (AMD EPYC, Intel Xeon).", "r²SCAN+rVV10 single point, with a search for lower electronic states, 16 runs (72 to 76 atoms): 43 to 209 s each on 16 vCPUs (AMD EPYC, Intel Xeon).", "r²SCAN+rVV10 relaxation of a molecule in the DFT code, with the learned potential PET-MAD choosing the steps (4 atoms): 34 s on 8 vCPUs (Intel Xeon).", "r²SCAN+rVV10 single point of a molecule in the DFT code, with a search for lower electronic states, 2 runs (4 atoms): 22 s each on 8 vCPUs (AMD EPYC).", "r²SCAN+rVV10 search for saddles and their ends in the DFT code, with the learned potential PET-MAD choosing the steps, 2 runs (76 atoms): 1,291 to 3,619 s each on 16 vCPUs (AMD EPYC).", "search for the lowest product with the learned potential PET-MAD and D3(BJ) (76 atoms): 219 s on 16 vCPUs (Intel Xeon).", "rev-vdW-DF2 single point of a molecule in the DFT code, with a search for lower electronic states (4 atoms): 14 s on 8 vCPUs (AMD EPYC).", "RPBE single point of a molecule in the DFT code, with a search for lower electronic states (4 atoms): 11 s on 8 vCPUs (AMD EPYC).", "HSE06-D3(BJ) single point of a molecule in the DFT code, with a search for lower electronic states (4 atoms): 21 s on 8 vCPUs (AMD EPYC).", "ωB97M-V single point of a molecule in the DFT code, with a search for lower electronic states (4 atoms): 61 s on 8 vCPUs (AMD EPYC).", "rev-vdW-DF2 single point, with a search for lower electronic states, 3 runs (72 to 76 atoms): 30 to 37 s each on 16 vCPUs (AMD EPYC).", "RPBE single point, with a search for lower electronic states, 3 runs (72 to 76 atoms): 24 to 29 s each on 16 vCPUs (AMD EPYC).", "HSE06-D3(BJ) single point, with a search for lower electronic states, 3 runs (72 to 76 atoms): 14 to 21 s each on one H200.", "ωB97M-V single point, with a search for lower electronic states, 3 runs (72 to 76 atoms): 35 to 40 s each on one H200.", "r²SCAN+rVV10 force constants by finite differences in the DFT code, 7 runs (72 to 76 atoms): 163 to 730 s each on 16 vCPUs (AMD EPYC, Intel Xeon).", "r²SCAN+rVV10 force constants by finite differences in the DFT code (4 atoms): 80 s on 8 vCPUs (AMD EPYC).", "rev-vdW-DF2 single points on 3 structures in the DFT code, with a search for lower electronic states (76 atoms): 118 s on 16 vCPUs (AMD EPYC).", "RPBE single points on 3 structures in the DFT code, with a search for lower electronic states (76 atoms): 88 s on 16 vCPUs (AMD EPYC).", "HSE06-D3(BJ) single points on 3 structures in the DFT code, with a search for lower electronic states (76 atoms): 42 s on one H200.", "r²SCAN+rVV10 single points on 3 structures in the DFT code, with a search for lower electronic states (76 atoms): 434 s on 16 vCPUs (AMD EPYC).", "single points of a molecule or a capped cluster in HSE06-D3(BJ), ωB97M-V, r²SCAN+rVV10, in a triple-zeta basis, in the DFT code, 4 runs (4 to 27 atoms): 7 to 30 s each on 8 vCPUs (AMD EPYC, Intel Xeon).", "CCSD(T) of a molecule or a capped cluster in a triple-zeta basis, with MP2 in a quadruple-zeta one, in the DFT code (23 atoms): 99 s on 16 vCPUs (AMD EPYC).", "CCSD(T) of a molecule or a capped cluster in a triple-zeta basis, with MP2 in a quadruple-zeta one, in the DFT code (4 atoms): 7 s on 8 vCPUs (AMD EPYC).", "CCSD(T) of a molecule or a capped cluster in a triple-zeta basis, with MP2 in a quadruple-zeta one, in the DFT code, 2 runs (27 atoms): 100 to 159 s each on 32 vCPUs (AMD EPYC).", "search for open lines to the bond with the learned potential PET-MAD and D3(BJ) (76 atoms): 529 s on 16 vCPUs (AMD EPYC).", "r²SCAN+rVV10 search for a direct attack in the DFT code, with the learned potential PET-MAD choosing the steps (76 atoms): 570 s on 16 vCPUs (Intel Xeon).", "search for an intact product with the learned potential PET-MAD and D3(BJ) (76 atoms): 515 s on 16 vCPUs (AMD EPYC)."]}